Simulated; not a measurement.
{"formula": "HgIn2TeS3", "space_group": "P1", "property": "spin–orbit splittings at the band edges", "method": {"name": "r²SCAN with spin–orbit coupling", "program": "dft", "known_error": "In our tests on 11 semiconductors with no atom heavier than tellurium, r²SCAN's split-off energies were typically 5% under the measured ones (in Carrier and Wei, arXiv:cond-mat/0403409), while its gaps are usually too narrow, and its spin splittings have had only one test against measurement (Sakano et al., arXiv:1205.3005)."}, "notes": ["The bands, and so the gap, were made self-consistent with spin–orbit coupling, with no atom moved.", "Coordinates of k are in the reciprocal axes of the conventional cell.", "The remaining notes are on the crystal's structure and ground state.", "Without spin–orbit coupling, a narrow gap in r²SCAN+rVV10 of a compound of Sb, Te, Hg or Tl can be too wide as well as too narrow."], "caution": "Some of these results are doubtful; see the notes after them.", "structure": {"cell": {"a": 5.813, "b": 5.887, "c": 6.91, "alpha": 112.84, "beta": 112.84, "gamma": 91.95}, "sites": [["Hg", "1a", 0, 0, 0], ["In", "1a", 0.4971, 0.4918, 0.996], ["In", "1a", 0.754, 0.2675, 0.5102], ["Te", "1a", 0.3538, 0.8519, 0.3048], ["S", "1a", 0.1239, 0.1266, 0.7328], ["S", "1a", 0.6029, 0.6217, 0.7345], ["S", "1a", 0.8724, 0.3886, 0.2506]], "relaxed_in": "r²SCAN+rVV10", "starting_structure": "a calculated one from the Open Quantum Materials Database"}, "values": {"r²SCAN_gap_without_the_coupling_eV": 1.22, "r²SCAN_gap_with_the_coupling_eV": 1.18, "valence_top_at": "near k = (0.02, −0.02, 0)", "conduction_bottom_at": "near k = (0.01, 0, 0)", "valence_spin_splitting_meV": 18, "valence_spin_splitting_coefficient_α_eV_Å": 0.37, "conduction_spin_splitting_meV": 11, "conduction_spin_splitting_coefficient_α_eV_Å": 0.47}, "ground_state": {"method": "r²SCAN+rVV10", "program": "dft", "energy_above_hull_meV_per_atom": 67, "magnetic_order": "none"}, "notes_on_the_results": {"notes": ["Without the coupling, the valence edge at Γ has three levels within 368 meV. With it, the second pair of levels there lies 230 meV lower than the first, and the third 489 meV lower. The closest fit to one threefold level has a split-off energy of 272 meV. That doesn't count as a value, since levels so far apart may be unrelated, and fit by chance.", "Without the coupling, the conduction edge isn't a threefold level that lies clear of the other bands, so it gets no split-off energy.", "Spins at the valence edge: the band's two branches lie 18 meV apart. The edge lies 0.031 Å⁻¹ from Γ, where time reversal makes them meet, and 4.4 meV higher than the band there. Near Γ they part by 2αk, with a linear coefficient α of 0.37 eV Å roughly along [3 −2 −1], 0.10 roughly along [1 3 0], and next to nothing at right angles to both. The spins keep mostly to one axis, roughly along [2 3 2]. Their component along it makes up 96% of their squared length, with each direction of k weighted by its splitting squared. Rashba's pattern makes up 62% of the spins' squared length, with the same weights.", "Spins at the conduction edge: the band's two branches lie 11 meV apart. The edge lies 0.012 Å⁻¹ from Γ, where time reversal makes them meet, and 1.9 meV lower than the band there. Near Γ they part by 2αk, with a linear coefficient α of 0.47 eV Å roughly along [3 −1 0], 0.38 roughly along [2 3 2], and next to nothing at right angles to both. The spins circle round the point at right angles to k, in Rashba's pattern. Their component along any one axis makes up at most 61% of their squared length, with each direction of k weighted by its splitting squared. Rashba's pattern makes up 98% of the spins' squared length, with the same weights."]}, "run_times": {"this_property": ["r²SCAN single point (7 atoms, 4×4×4 k-mesh): 20 s on 4 vCPUs (Intel Xeon).", "r²SCAN single point (7 atoms, 240 k-points): 13 s on 16 vCPUs (Intel Xeon).", "r²SCAN single point with band energies (7 atoms, 4×4×4 k-mesh, bands at 196 k-points): 13 s on 16 vCPUs (Intel Xeon).", "r²SCAN single point with band energies (7 atoms, 4×4×4 k-mesh, bands at 7 k-points): 17 s on 4 vCPUs (Intel Xeon).", "r²SCAN+SOC single point with band energies (7 atoms, 4×4×4 k-mesh, with a search for the band edges over many further k-points): 14 s on 16 vCPUs (AMD EPYC).", "Together these used 13 vCPU-minutes."]}}